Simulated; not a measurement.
{"formula": "Cu5SbCl12", "space_group": "C2/m", "property": "effective masses", "method": {"name": "r²SCAN+rVV10 without spin–orbit coupling or phonons, as the bare bands' conductivity masses, averaged over each edge's carriers at 300 K", "program": "The DFT code and BoltzTraP2 26.3.1"}, "notes": ["The layers lie in the ab plane.", "A carrier's mass is the harmonic mean over directions.", "The distance to the next band is the least at one k-point, among the states within 0.1 eV of the edge.", "The masses are averaged over magnetic domains.", "Spin–orbit coupling on its heavy atoms can change the masses markedly.", "The moments are held in their order, which a real crystal may have lost at 300 K. Another order, even of nearly the same energy, can halve or double a heavy mass.", "Values are capped at 50 mₑ. A heavier mass is only rough, and the interpolation's noise can make it far too light.", "The calculated cell is nearly 6 copies of a smaller one. That folds the bands, so the next band can be the same one, brought from another wavevector.", "The remaining notes are on the crystal's structure and ground state.", "r²SCAN binds monovalent Cu in halides too weakly against divalent Cu and the metal, by 0.3 to 0.5 eV for each Cu atom in our tests against measurement. So it makes the real CuCl, CuBr and CuI unstable, and halides with less Cu too stable.", "The ground state's band edges weren't searched for again with spin–orbit coupling, so its gap with that may be too wide. The ground state's two gaps alone don't show whether spin–orbit coupling has inverted the bands.", "Without a U, the gap in r²SCAN+rVV10 of a compound with moments on an open d shell can be several times too narrow.", "r²SCAN+rVV10 can choose the wrong magnetic order, or give one to a crystal that really has none."], "caution": "Some of these results are doubtful; see the notes after them.", "structure": {"cell": {"a": 6.702, "b": 10.245, "c": 11.897, "beta": 104.04}, "sites": [["Cu", "2a", 0, 0, 0], ["Cu", "4g", 0, 0.333, 0], ["Cu", "4h", 0, 0.1728, 0.5], ["Sb", "2d", 0, 0.5, 0.5], ["Cl", "4i", 0.094, 0, 0.3884], ["Cl", "4i", 0.3329, 0, 0.8838], ["Cl", "8j", -0.093, 0.3165, 0.6312], ["Cl", "8j", 0.1684, 0.1661, 0.115]], "relaxed_in": "r²SCAN+rVV10", "starting_structure": "a calculated one from the Alexandria database"}, "values": {"electron_mass_mₑ": 25, "electron_masses_by_direction_mₑ": {"along b": 16, "at 2° from c": 19, "at 2° from the normal to the bc plane": "over 50"}, "electron_mass_within_layers_mₑ": 29, "electron_density_of_states_mass_mₑ": 13, "effective_density_of_conduction_states_at_300_K_per_cm3": 1.1e+21, "distance_to_the_next_conduction_band_of_its_spin_eV": 0.0, "hole_mass_mₑ": "over 50", "hole_masses_by_direction_mₑ": {"at 4° from c": "over 50", "along b": "over 50", "at 4° from the normal to the bc plane": "over 50"}, "hole_mass_within_layers_mₑ": "over 50", "hole_density_of_states_mass_mₑ": 14, "effective_density_of_valence_states_at_300_K_per_cm3": 1.3e+21, "distance_to_the_next_valence_band_of_its_spin_eV": 0.65}, "ground_state": {"method": "r²SCAN+rVV10", "program": "dft", "energy_above_hull_meV_per_atom": 47, "magnetic_order": "antiferromagnetic", "kind_of_order_is_decided_in_this_method": false}, "notes_on_the_results": {"notes": ["Electrons: 16.1 mₑ along b, 19.3 at 2° from c and 190 at 2° from the normal to the bc plane, with a harmonic mean of 25.2. Within the layers the mass runs from 16.1 mₑ along b to 140 along a, with a harmonic mean of 28.9, or 24.4 with the heavier counted as 50. Their density-of-states mass, with all bands and valleys, is 12.5 mₑ. At the edge's own wavevector, the next band of its spin lies 0.09 eV higher. Among the states within 0.1 eV of the edge, that vertical distance falls to zero.", "Holes: 52 mₑ at 4° from c, 210 along b and 270 at 4° from the normal to the bc plane, with a harmonic mean of 110. Within the layers the mass runs from 210 mₑ along b to 240 along a, with a harmonic mean of 220. Their density-of-states mass, with all bands and valleys, is 13.9 mₑ. At the edge's own wavevector, the next band of its spin lies 0.74 eV lower. Among the states within 0.1 eV of the edge, that vertical distance falls to about 0.65 eV.", "The gap of these bands, 0.11 eV, is well under HSE06's, 0.57, but HSE06 can overstate the gaps of such compounds, so either may be the nearer.", "The remaining notes are on the crystal's structure and ground state.", "The crystal's relaxation moved far from the starting structure.", "The magnetic order is undecided, since the lowest states are too close to rank with confidence."], "on_the_method": {"known_error": "We have no test on magnets or on bands as narrow as its electrons' and holes', whose masses depend strongly on the functional, and whose real carriers often hop as small polarons."}}, "run_times": {"this_property": ["r²SCAN+rVV10 single point with band energies, 7 runs (36 atoms, 128 k-points, spin-polarised): from 3.5 min (bands at 1 k-point) to 12 min (bands at 160 k-points) on 16 vCPUs, summing to 56 min.", "BoltzTraP2, band interpolation and Boltzmann transport (36 atoms, 10 bands, 188 irreducible k-points): 4 s on 4 vCPUs (AMD EPYC).", "Together these used 15 vCPU-hours."]}}